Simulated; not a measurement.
{"material": "amorphous Al₀.₉Lu₀.₁O₁.₅ on GaN", "family": "amorphous insulators on GaN and silicon carbide", "design": {"channel": "GaN", "host": "Al", "guest": "Lu", "share": 0.1, "nitrogen": 0}, "what": "one cell of amorphous Al₀.₉Lu₀.₁O₁.₅", "formula": "Al43Lu5O72", "method": "Quenched from the melt with the learned potential PET-MAD, which also gave the vibrations, and relaxed with its cell in r²SCAN (our DFT code). The gap with vibrations is from one snapshot, so its difference from the gap at rest is noisy. A gap is at Γ. It passes over one filled level for every 20 anions, and up to as many empty ones that are spread over fewer than ten atoms. Our DFT code is version 0.2.0, and VASP is version 6.6.1, in our patched build r10. PET-MAD gives forces in two ways, as the gradient of its energy and by a quicker direct prediction, which needn't agree with it. This cell was quenched with the gradient, and the glasses in the method's own check against measurements with the direct forces. The optical permittivity is from r²SCAN in VASP.", "check_against_measurements": {"summary": "Barriers for holes were compared with 18 photoemission values from three groups, mostly of simple oxides on GaN. A change of insulator within one group's values was 0.63 eV off, against 1.03 eV for predicting no change, but among the metal oxides alone it was hardly better than predicting no change. Barriers for electrons failed the same check (1.6 eV off, no better than no change), and oxynitrides, the interface's own dipole and the other properties are unchecked.", "properties": {"barrier for holes": {"bar": "missed, with an error in a change of 0.63 eV, where 0.5 was allowed and predicting no change gives 1.03", "least_change_taken_as_resolved": "0.65 eV"}}, "failed": {"barrier for electrons": "an error in a change of 1.63 eV, against a bar of 0.50 and 1.60 for predicting no change"}}, "known_limit": "Against 12 measured cases on GaN and SiC, ten of this method's conduction edges were within about 0.8 eV, as often high as low. MgO's was about 3 eV too low, and that of an oxide of Al and Ti 1.5 eV too high. So a change in the barrier for electrons between insulators was no better than predicting none.", "caveats": ["By our own rule, a cell is partly crystallised if its cations' strongest Bragg peak is over half a perfect crystal's. Glassy ones have 0.15 to 0.4 of it, and some lie between.", "The hybrid's gaps of these glasses can miss those of real films by about 2 eV either way. Silica's is 9.9 eV against a measured 8.9 (Afanas'ev and Stesmans, 2000), and MgO's barriers on GaN are 2.3 eV for holes and 0.1 for electrons, against a measured 1.2 and 2.8 (Supardan and colleagues, 2019)."], "quench_ps": 13.8, "partly_crystallised": false, "density_g_cm3": 3.937, "optical_permittivity_zz": 2.87, "gap_ev": {"r2scan": 4.51, "hse06": 5.605, "dielectric_dependent_pbe0": 7.335, "dielectric_dependent_pbe0_with_vibrations": 7.132}, "cations": {"Al": {"anions_around": 4.465, "median_bond_angstrom": 1.8}, "Lu": {"anions_around": 6.8, "median_bond_angstrom": 2.29}}, "largest_force_left_ev_angstrom": 0.024, "structure_from_learned_potential": {"lattice_angstrom": [[11.027, 0.0, 0.0], [0.0, 11.027, 0.0], [0.0, 0.0, 11.027]], "sites_fractional": [["O", 0.4146, 0.6505, 0.4724], ["O", 0.5256, 0.7893, 0.8221], ["O", 0.7868, 0.464, 0.8233], ["O", 0.3185, 0.226, 0.7655], ["O", 0.5847, 0.5654, 0.7343], ["Al", 0.8999, 0.1231, 0.7589], ["Al", 0.0857, 0.6049, 0.647], ["O", 0.7116, 0.3111, 0.0181], ["O", 0.5956, 0.7842, 0.3742], ["Lu", 0.3051, 0.8017, 0.5419], ["O", 0.0207, 0.8166, 0.3445], ["O", 0.7143, 0.0777, 0.0551], ["Al", 0.6513, 0.875, 0.2525], ["O", 0.9429, 0.1279, 0.9189], ["Al", 0.171, 0.8324, 0.9756], ["O", 0.0339, 0.8827, 0.9261], ["Al", 0.5244, 0.6356, 0.3543], ["O", 0.2991, 0.9245, 0.9533], ["O", 0.8595, 0.8108, 0.5559], ["Al", 0.7149, 0.484, 0.6792], ["Al", 0.087, 0.4737, 0.3897], ["Lu", 0.153, 0.3068, 0.6791], ["Al", 0.8895, 0.0177, 0.2742], ["Al", 0.9416, 0.4937, 0.8552], ["Al", 0.9957, 0.8625, 0.6314], ["O", 0.4119, 0.9678, 0.4637], ["O", 0.8099, 0.8792, 0.2503], ["O", 0.0246, 0.6003, 0.4936], ["Al", 0.3654, 0.7993, 0.145], ["O", 0.6261, 0.0044, 0.3497], ["Lu", 0.6167, 0.1735, 0.8993], ["O", 0.5454, 0.2131, 0.4896], ["O", 0.6095, 0.4993, 0.4143], ["Al", 0.3803, 0.0414, 0.0332], ["O", 0.5492, 0.1126, 0.7104], ["Al", 0.3211, 0.5246, 0.5219], ["Lu", 0.3752, 0.1108, 0.6249], ["O", 0.9568, 0.416, 0.9965], ["O", 0.5478, 0.3605, 0.863], ["O", 0.4107, 0.7022, 0.0111], ["Al", 0.1024, 0.9429, 0.4036], ["Al", 0.6621, 0.2032, 0.6257], ["Al", 0.2903, 0.5992, 0.9568], ["Al", 0.722, 0.2263, 0.1504], ["O", 0.8259, 0.6367, 0.3474], ["Al", 0.9407, 0.3334, 0.2554], ["O", 0.6321, 0.5929, 0.9711], ["O", 0.7869, 0.3754, 0.2384], ["O", 0.4156, 0.4319, 0.6188], ["O", 0.0055, 0.6932, 0.1608], ["Al", 0.9188, 0.7674, 0.8766], ["O", 0.5931, 0.2385, 0.2462], ["Al", 0.1215, 0.1152, 0.1697], ["Al", 0.5643, 0.9118, 0.4666], ["Al", 0.6358, 0.6783, 0.8318], ["O", 0.3644, 0.177, 0.3025], ["O", 0.2079, 0.7892, 0.1256], ["O", 0.9616, 0.6281, 0.9415], ["O", 0.373, 0.3923, 0.1348], ["O", 0.5128, 0.9957, 0.9332], ["Al", 0.9014, 0.7487, 0.2624], ["Al", 0.6715, 0.4375, 0.9359], ["O", 0.2341, 0.1274, 0.0607], ["Al", 0.6592, 0.1609, 0.3764], ["O", 0.8044, 0.151, 0.2699], ["O", 0.7766, 0.7412, 0.7882], ["O", 0.7677, 0.1655, 0.5053], ["O", 0.8082, 0.5561, 0.5885], ["O", 0.9752, 0.3162, 0.4113], ["O", 0.6078, 0.8285, 0.1041], ["Al", 0.2529, 0.4708, 0.2069], ["O", 0.2408, 0.1979, 0.5253], ["O", 0.455, 0.1879, 0.0427], ["O", 0.6958, 0.9601, 0.8205], ["Al", 0.0108, 0.2658, 0.9833], ["Al", 0.545, 0.95, 0.7597], ["O", 0.623, 0.8999, 0.6123], ["O", 0.3973, 0.9551, 0.1782], ["Al", 0.1437, 0.7351, 0.2663], ["O", 0.1267, 0.2923, 0.8833], ["O", 0.0453, 0.4785, 0.7363], ["O", 0.002, 0.4788, 0.2366], ["O", 0.1993, 0.5877, 0.3109], ["O", 0.7609, 0.1958, 0.7564], ["Al", 0.7659, 0.8746, 0.6892], ["Al", 0.6717, 0.9344, 0.9851], ["O", 0.4351, 0.6838, 0.2254], ["Al", 0.3354, 0.0139, 0.3192], ["Al", 0.9296, 0.185, 0.4924], ["Al", 0.8745, 0.6583, 0.5005], ["Al", 0.5251, 0.3824, 0.4983], ["O", 0.9684, 0.0446, 0.4125], ["O", 0.1847, 0.4313, 0.5176], ["O", 0.9045, 0.9666, 0.7141], ["Al", 0.5543, 0.6661, 0.0976], ["Al", 0.4664, 0.4571, 0.7646], ["O", 0.3796, 0.9172, 0.711], ["O", 0.187, 0.5328, 0.0644], ["Al", 0.0177, 0.5494, 0.0861], ["O", 0.0161, 0.735, 0.725], ["O", 0.9928, 0.01, 0.1477], ["O", 0.9906, 0.1927, 0.6441], ["O", 0.6347, 0.5951, 0.2126], ["O", 0.2354, 0.7242, 0.8715], ["Al", 0.2803, 0.287, 0.3998], ["Al", 0.3708, 0.8216, 0.8512], ["O", 0.0175, 0.2386, 0.1439], ["O", 0.8249, 0.8671, 0.9866], ["O", 0.3443, 0.4852, 0.8647], ["Al", 0.4454, 0.2592, 0.1901], ["O", 0.2395, 0.6379, 0.6204], ["O", 0.1284, 0.9075, 0.5593], ["Al", 0.7285, 0.5086, 0.3037], ["Al", 0.9315, 0.9855, 0.0007], ["Lu", 0.3084, 0.298, 0.9452], ["O", 0.1758, 0.0503, 0.3047], ["O", 0.3914, 0.4058, 0.4022], ["O", 0.1821, 0.3547, 0.2936], ["O", 0.6412, 0.3616, 0.6184], ["O", 0.2437, 0.8432, 0.3569]]}, "structure_after_r2scan": {"lattice_angstrom": [[11.34, 0.076, 0.133], [0.076, 10.945, -0.042], [0.133, -0.042, 10.832]], "sites_fractional": [["O", 0.4106, 0.6561, 0.4732], ["O", 0.5368, 0.7912, 0.8216], ["O", 0.7864, 0.4635, 0.8183], ["O", 0.3168, 0.2246, 0.7668], ["O", 0.5875, 0.5669, 0.7351], ["Al", 0.8945, 0.122, 0.759], ["Al", 0.0825, 0.6008, 0.6435], ["O", 0.7126, 0.3134, 0.0168], ["O", 0.5934, 0.7858, 0.3721], ["Lu", 0.3014, 0.8033, 0.5523], ["O", 0.0189, 0.818, 0.341], ["O", 0.7076, 0.0812, 0.0582], ["Al", 0.655, 0.8765, 0.2509], ["O", 0.9425, 0.1253, 0.9184], ["Al", 0.1812, 0.8321, 0.9744], ["O", 0.0441, 0.8762, 0.9254], ["Al", 0.5207, 0.6378, 0.3524], ["O", 0.3056, 0.9233, 0.956], ["O", 0.8607, 0.8055, 0.553], ["Al", 0.7128, 0.482, 0.6751], ["Al", 0.0855, 0.4656, 0.3869], ["Lu", 0.1515, 0.2982, 0.681], ["Al", 0.8906, 0.021, 0.2726], ["Al", 0.9358, 0.4904, 0.8513], ["Al", 0.992, 0.8595, 0.6259], ["O", 0.409, 0.9681, 0.4611], ["O", 0.8107, 0.8842, 0.2501], ["O", 0.0209, 0.5927, 0.4902], ["Al", 0.3352, 0.8144, 0.2152], ["O", 0.6245, 0.0073, 0.3494], ["Lu", 0.6129, 0.1748, 0.9036], ["O", 0.5463, 0.2129, 0.4906], ["O", 0.6051, 0.5028, 0.417], ["Al", 0.3828, 0.0384, 0.0383], ["O", 0.5508, 0.1141, 0.7135], ["Al", 0.3216, 0.5256, 0.5212], ["Lu", 0.3823, 0.1093, 0.6299], ["O", 0.9533, 0.4121, 0.9936], ["O", 0.5519, 0.3653, 0.8667], ["O", 0.4189, 0.6847, 0.9925], ["Al", 0.1019, 0.9425, 0.3997], ["Al", 0.6613, 0.2031, 0.6274], ["Al", 0.294, 0.5944, 0.9543], ["Al", 0.722, 0.2281, 0.1488], ["O", 0.8226, 0.6397, 0.3405], ["Al", 0.9341, 0.3357, 0.2549], ["O", 0.6412, 0.5968, 0.9739], ["O", 0.786, 0.3809, 0.2393], ["O", 0.4172, 0.438, 0.6204], ["O", 0.0042, 0.6898, 0.158], ["Al", 0.9229, 0.7664, 0.8733], ["O", 0.5942, 0.2449, 0.2458], ["Al", 0.124, 0.1179, 0.1745], ["Al", 0.561, 0.9139, 0.4668], ["Al", 0.6434, 0.6787, 0.8326], ["O", 0.3684, 0.1951, 0.3045], ["O", 0.2085, 0.7851, 0.1278], ["O", 0.9582, 0.6245, 0.9387], ["O", 0.3744, 0.4006, 0.1325], ["O", 0.5146, 0.996, 0.9365], ["Al", 0.9, 0.7525, 0.259], ["Al", 0.6731, 0.4405, 0.9358], ["O", 0.2367, 0.1276, 0.0652], ["Al", 0.6598, 0.1636, 0.3756], ["O", 0.8041, 0.1536, 0.2676], ["O", 0.7811, 0.7402, 0.787], ["O", 0.7675, 0.1688, 0.5034], ["O", 0.8041, 0.5443, 0.5746], ["O", 0.9744, 0.3175, 0.411], ["O", 0.6168, 0.8296, 0.101], ["Al", 0.2478, 0.468, 0.2012], ["O", 0.2491, 0.1916, 0.5246], ["O", 0.4513, 0.1895, 0.0445], ["O", 0.6964, 0.9608, 0.8202], ["Al", 0.0084, 0.2619, 0.9834], ["Al", 0.5477, 0.949, 0.7637], ["O", 0.6271, 0.903, 0.6095], ["O", 0.3926, 0.9625, 0.1924], ["Al", 0.1299, 0.7239, 0.2608], ["O", 0.125, 0.2851, 0.8841], ["O", 0.0418, 0.473, 0.7318], ["O", 0.004, 0.475, 0.2339], ["O", 0.1938, 0.5828, 0.308], ["O", 0.7589, 0.1951, 0.7565], ["Al", 0.7656, 0.8744, 0.6874], ["Al", 0.68, 0.9362, 0.9855], ["O", 0.4326, 0.694, 0.2241], ["Al", 0.3411, 0.0429, 0.3288], ["Al", 0.926, 0.1878, 0.4934], ["Al", 0.8735, 0.6517, 0.4958], ["Al", 0.5236, 0.3848, 0.499], ["O", 0.97, 0.0478, 0.4096], ["O", 0.1892, 0.4231, 0.5136], ["O", 0.902, 0.9645, 0.7121], ["Al", 0.5455, 0.6738, 0.0945], ["Al", 0.4706, 0.4583, 0.7672], ["O", 0.3881, 0.9127, 0.7121], ["O", 0.1839, 0.5269, 0.0579], ["Al", 0.0177, 0.5446, 0.0805], ["O", 0.0144, 0.7327, 0.7217], ["O", 0.9998, 0.0093, 0.1494], ["O", 0.9872, 0.1921, 0.6448], ["O", 0.6224, 0.5952, 0.2123], ["O", 0.2436, 0.7222, 0.8689], ["Al", 0.2787, 0.2993, 0.4075], ["Al", 0.3867, 0.8087, 0.8686], ["O", 0.0169, 0.2373, 0.146], ["O", 0.8345, 0.8734, 0.9827], ["O", 0.341, 0.4755, 0.8597], ["Al", 0.4508, 0.2709, 0.1891], ["O", 0.2309, 0.6347, 0.6141], ["O", 0.1243, 0.9047, 0.5562], ["Al", 0.7213, 0.5146, 0.3024], ["Al", 0.9454, 0.9816, 0.9989], ["Lu", 0.3014, 0.2948, 0.948], ["O", 0.1827, 0.0505, 0.3095], ["O", 0.3923, 0.4125, 0.403], ["O", 0.1839, 0.3501, 0.2904], ["O", 0.635, 0.3613, 0.6209], ["O", 0.241, 0.8266, 0.3533]]}, "run_times": ["r²SCAN and HSE06 on the channel's crystal in our DFT code (4 atoms): 11 s on 16 vCPUs (Intel Xeon).", "melt and quench of the insulator on the channel with PET-MAD, 10 runs (302 atoms): 907 to 1,875 s each on 16 vCPUs (AMD EPYC, Intel Xeon).", "r²SCAN relaxation of the stack in our DFT code, 10 runs (392 atoms): 325 to 729 s each on 16 vCPUs (AMD EPYC, Intel Xeon).", "melt, quench and vibrations of the glass with PET-MAD, on its energy's gradient, 6 runs (120 atoms): 2,595 to 2,861 s each on 4 vCPUs (Intel Xeon).", "r²SCAN relaxation of the glass in our DFT code, 6 runs (120 atoms): 81 to 451 s each on 16 vCPUs (AMD EPYC, Intel Xeon).", "levels of the glass in our DFT code, once with HSE06 and twice with dielectric-dependent PBE0, 6 runs (120 atoms): 191 to 364 s each on 16 vCPUs (AMD EPYC, Intel Xeon)."]}